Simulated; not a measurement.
{"formula": "AlS", "space_group": "R-3m", "property": "effective masses", "method": {"name": "r²SCAN+rVV10 without spin–orbit coupling or phonons, as the bare bands' conductivity masses, averaged over each edge's carriers at 300 K", "program": "The DFT code and BoltzTraP2 26.3.1", "known_error": "In our tests against HSE06 with spin–orbit coupling, r²SCAN's mean masses were 8% off for the electrons of 12 semiconductors and 13% off for the holes of nine, which were mostly too light."}, "notes": ["A carrier's mass is the harmonic mean over directions.", "The distance to the next band is the least at one k-point, among the states within 0.1 eV of the edge.", "Coordinates of k are in the reciprocal axes of the conventional cell.", "The remaining notes are on the crystal's structure and ground state.", "The gap in r²SCAN+rVV10 is typically 20 to 30% too narrow, by our tests."], "caution": "The crystal's structure or ground state is in some doubt; see the notes after the results.", "structure": {"cell": {"a": 3.574, "c": 23.762}, "sites": [["Al", "6c", 0, 0, 0.0544], ["S", "6c", 0, 0, 0.235]], "relaxed_in": "r²SCAN+rVV10", "starting_structure": "a calculated one from the Alexandria database"}, "values": {"electron_mass_mₑ": 0.49, "electron_masses_by_direction_mₑ": {"in the ab plane": 0.5, "along c": 0.45}, "electron_density_of_states_mass_mₑ": 1.1, "effective_density_of_conduction_states_at_300_K_per_cm3": 2.7e+19, "conduction_bottom_at": "zone-boundary point k = (0, 0.5, 1)", "distance_to_the_next_conduction_band_eV": 1.33, "hole_mass_mₑ": 0.74, "hole_masses_by_direction_mₑ": {"in the ab plane": 5.2, "along c": 0.27}, "hole_density_of_states_mass_mₑ": 3.0, "effective_density_of_valence_states_at_300_K_per_cm3": 1.3e+20, "valence_top_at": "zone-boundary point k = (0, 0, 1.5)", "distance_to_the_next_valence_band_eV": 1.78}, "ground_state": {"method": "r²SCAN+rVV10", "program": "dft", "energy_above_hull_meV_per_atom": 48, "magnetic_order": "none"}, "notes_on_the_results": {"notes": ["The remaining notes are on the crystal's structure and ground state.", "Another structure of this formula, one built by analogy with a form of GaS, in space group P6_3/mmc, lies 8 meV per atom below the crystal."]}, "run_times": {"this_property": ["r²SCAN+rVV10 single point with band energies, 7 runs (4 atoms, 100 k-points): from 4 s (bands at 80 k-points) to 10 s (bands at 320 k-points) on 4 vCPUs (AMD EPYC), summing to 50 s.", "BoltzTraP2, band interpolation and Boltzmann transport (4 atoms, 2 bands, 595 irreducible k-points): 42 s on 4 vCPUs (AMD EPYC).", "Together these used 6.1 vCPU-minutes."]}}